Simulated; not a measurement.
{"formula": "Mn2Au8Al", "space_group": "C2/m", "property": "electric field gradients and quadrupole couplings", "method": {"name": "r²SCAN", "program": "dft", "known_error": "These runs use the DFT code's usual PAW data, as the ground state did."}, "notes": ["The gradients are for atoms at rest. Vzz is the tensor's principal value of largest size. A coupling is the size of eQVzz/h, for the isotope's tabulated quadrupole moment Q (Stone, IAEA, INDC(NDS)-0833, 2021). A site's number counts its element's sites in the structure's order.", "Spin–orbit coupling is left out, which can move the gradients at and beside Au. In our tests it moved some heavy elements' by next to nothing, and Bi's in Bi₂Se₃ by over half.", "The gradients are those of the magnetic state, whose order, uneven filling of the orbitals or slight distortion can give a site a gradient or an asymmetry that the structure's symmetry forbids. Where it makes a site's atoms differ, the largest is given. An NQR line leaves out the hyperfine field of that order, which would split it.", "The remaining notes are on the crystal's structure and ground state.", "r²SCAN can give a metal moments that are too large, or that the real one lacks, and can choose the wrong order."], "caution": "Some of these results are doubtful; see the notes after them.", "values": {"sites": {"Mn": {"Vzz_1e21_V_per_m2": 0.77, "asymmetry": 0.67, "isotope": "55Mn", "quadrupole_coupling_size_MHz": 6.12, "highest_NQR_line_MHz": 1.71}, "Au1": {"Vzz_1e21_V_per_m2": 7.56, "asymmetry": 0.63, "Vzz_axis": "at 60° to its shortest bond (to Al)", "isotope": "197Au", "quadrupole_coupling_size_MHz": 100, "highest_NQR_line_MHz": 53.2}, "Au2": {"Vzz_1e21_V_per_m2": 2.41, "asymmetry": 0.24, "Vzz_axis": "at 60° to its shortest bond (to Al)", "isotope": "197Au", "quadrupole_coupling_size_MHz": 31.9, "highest_NQR_line_MHz": 16.1}, "Au3": {"Vzz_1e21_V_per_m2": -8.88, "asymmetry": 0.78, "Vzz_axis": "at 54° to its shortest bond (to Mn)", "isotope": "197Au", "quadrupole_coupling_size_MHz": 117, "highest_NQR_line_MHz": 64.5}, "Au4": {"Vzz_1e21_V_per_m2": -6.5, "asymmetry": 0.65, "Vzz_axis": "at 48° to its shortest bond (to Mn)", "isotope": "197Au", "quadrupole_coupling_size_MHz": 86.0, "highest_NQR_line_MHz": 45.9}, "Al": {"Vzz_1e21_V_per_m2": -0.71, "asymmetry": 0.9, "isotope": "27Al", "quadrupole_coupling_size_MHz": 2.53, "highest_NQR_line_MHz": 0.681}}}, "structure": {"cell": {"a": 14.484, "b": 4.169, "c": 6.403, "beta": 106.43}, "sites": [["Mn", "4i", 0.2791, 0, 0.3562], ["Au", "4i", 0.0976, 0, 0.4417], ["Au", "4i", 0.1752, 0, 0.9087], ["Au", "4i", 0.3539, 0, 0.8068], ["Au", "4i", 0.4593, 0, 0.2656], ["Al", "2a", 0, 0, 0]], "relaxed_in": "r²SCAN", "starting_structure": "a calculated one from the Alexandria database"}, "ground_state": {"method": "r²SCAN", "program": "dft", "energy_above_hull_meV_per_atom": 34, "magnetic_order": "antiferromagnetic"}, "notes_on_the_results": {"notes": ["By Löwdin's projections in the DFT code, Au1's d orbitals hold 9.72 electrons, and dxy + dx²−y² − (dxz + dyz)/2 − dz² is 0.00, with z along the axis of Vzz; Au3's d orbitals hold 9.71 electrons, and dxy + dx²−y² − (dxz + dyz)/2 − dz² is −0.01, with z along the axis of Vzz; Au4's d orbitals hold 9.73 electrons, and dxy + dx²−y² − (dxz + dyz)/2 − dz² is −0.02, with z along the axis of Vzz. These counts move charge from anions to cations, so they compare only between sites with like neighbours, and to about 0.03 electron. A positive imbalance makes Vzz more positive, but uneven p orbitals, which aren't counted, often outweigh it.", "The gradient at Au1, Au2, Au3 and Au4 is less sure than the known error says. Those of linear gold(I) were 11 to 38% too small, and those of square-planar gold(III) up to 1.9 mm/s off, most of all where the measured one is near zero.", "At Mn and Al, a coarser mesh of k-points may change the gradient by up to a quarter, or by 0.04 × 10²¹ V/m² where it is small.", "Where the asymmetry is near 1, Vzz's sign and axis say little.", "The remaining notes are on the crystal's structure and ground state.", "Against the structure on which the magnetic orders were first compared, the lowest one's relaxation strains the crystal by up to 1.4% and shifts atoms by up to 0.12 Å."]}, "run_times": {"this_property": ["r²SCAN single point with electric field gradients (22 atoms, 576 k-points, spin-polarised): 5.3 min on 16 vCPUs (Intel Xeon).", "r²SCAN single point with electric field gradients on a coarser k-mesh as a check (22 atoms, 240 k-points, spin-polarised): 1.9 min on 16 vCPUs (Intel Xeon).", "r²SCAN single point (22 atoms, 288 k-points, spin-polarised): 86 s on 16 vCPUs (AMD EPYC).", "Together these used 2.3 vCPU-hours."]}}